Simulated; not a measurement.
{"formula": "MgVRh2", "space_group": "P4/mmm", "property": "orbital make-up of the electronic states", "method": {"name": "r²SCAN, with Löwdin's projections of the states", "program": "our DFT code", "known_error": "In our tests on 61 crystals, our DFT code and VASP agreed within 0.05 eV on a centre and 1 point on a share nine times in ten, but another choice of orbitals often changes a share by 10 to 60% of itself, and typically moves a centre by 0.1 eV, or by 0.3 for an early metal's d and 0.7 for a metal's p."}, "notes": ["Our DFT code projects the states on free atoms' orbitals, made orthogonal by Löwdin's method, and our own script averages over energy, so counts and shares are approximate.", "A shell's centre is the mean energy of the middle 80% of its filled states, over all its element's atoms, and its marks are the means around their 10% and 90% points. Its count includes its share of the bonds, so a formally empty shell has one too.", "Energies are from the Fermi level, and states are counted down to −12 eV, or −17 for V 3d. A shell may have gaps between its marks, so its centre is a mean and needn't be a level. Weight in a distant band can pull a mark far out, and the centre too.", "Densities of states are of both spins, and are converged to about 5%, except beside narrow peaks and in dips. Those at the Fermi level are averaged over about 0.1 eV, so beside a steep edge they take in its tail.", "The rest of the states lies in shells that aren't named, such as most elements' outer s, or in no orbital, as between the atoms. Most metals' empty p shells aren't projected on, so their neighbours' counts and shares take in part of that weight.", "The remaining notes are on the crystal's structure and ground state.", "r²SCAN can give a metal moments that are too large, or that the real one lacks, and can choose the wrong order."], "caution": "The crystal's structure or ground state is in some doubt; see the notes after the results.", "values": {"filled_shells": {"V 3d": {"electrons_per_atom": 3.7, "centre_eV": -2.51, "lower_mark_eV": -4.7, "upper_mark_eV": -0.3}, "Rh 4d": {"electrons_per_atom": 8.5, "centre_eV": -3.07, "lower_mark_eV": -4.7, "upper_mark_eV": -1.4}}, "states_at_the_fermi_level_per_eV_per_atom": 0.58, "mean_states_per_eV_per_atom_in_ranges_from_the_fermi_level": {"−1.5 to 0 eV": 0.59, "−0.3 to 0 eV": 0.55, "0 to 0.3 eV": 0.62, "0 to 1.5 eV": 0.99}, "shares_at_the_fermi_level_percent": {"V 3d": 47, "Rh 4d": 41, "the rest": 12}, "states_at_the_fermi_level_per_eV_per_atom_of_its_element": {"V 3d": 1.08, "Rh 4d": 0.48}}, "structure": {"cell": {"a": 2.99, "c": 6.337}, "sites": [["Mg", "1a", 0, 0, 0], ["V", "1b", 0, 0, 0.5], ["Rh", "2h", 0.5, 0.5, 0.2646]], "relaxed_in": "r²SCAN", "starting_structure": "a calculated one from the Alexandria database"}, "ground_state": {"method": "r²SCAN", "program": "our DFT code", "energy_above_hull_meV_per_atom": 12, "magnetic_order": "antiferromagnetic"}, "repeats": [{"of": "the analysis of the shells", "report": ["Our own script projected VASP's r²SCAN states of our DFT code's structure on free atoms' orbitals, made orthogonal by Löwdin's method, so counts and shares are approximate.", "Filled states per atom, of the shells that this analysis covers, with their centre, and in brackets their mean energies around the 10% and the 90% mark: V 3d, 3.7 electrons at −2.52 eV (−4.70 to −0.34); Rh 4d, 8.5 electrons at −3.07 eV (−4.70 to −1.42).", "Energies are from the Fermi level, and states are counted down to −12 eV, or −17 for V 3d. A shell may have gaps between its marks, and a little weight in a distant band can pull either one far out."]}, {"of": "the analysis of the Fermi level", "report": ["Our own script projected VASP's r²SCAN states of our DFT code's structure on free atoms' orbitals, made orthogonal by Löwdin's method, so counts and shares are approximate.", "States at the Fermi level, per eV and per atom of each element: V 3d 1.064 and Rh 4d 0.472. So the states there are 47% V 3d, 41% Rh 4d and 12% in other orbitals.", "All the states, of both spins, per eV and atom: 0.569 at the Fermi level. Below it they average 0.537 over 0.3 eV and 0.591 over 1.5 eV, and above it 0.593 and 0.994.", "Within 1.5 eV of the Fermi level, and averaged over about 0.1 eV, that density is highest (1.29) at +0.60 eV. It is lowest (0.43) at −0.90 eV."]}], "notes_on_the_results": {"notes": ["Within 1.5 eV of the Fermi level the density of states, per eV and atom and averaged over about 0.1 eV, is highest (1.29) at +0.60 eV. Within 1.5 eV of the Fermi level it is lowest (0.43) at −0.90 eV.", "The remaining notes are on the crystal's structure and ground state.", "In its magnetic order, a distortion strains the crystal by up to 0.3% and shifts atoms by up to 0.10 Å, which is averaged out in the structure that is given."]}, "run_times": {"this_property": ["Our DFT code, r²SCAN single point with density of states (16 atoms, 216 k-points, 1,452-point k-mesh for the density of states, spin-polarised): 2.9 min on 16 vCPUs (AMD EPYC)."]}}